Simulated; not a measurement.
{"material": "amorphous Si₆₂Mg₁₇Ba₁₁Al₁₀ oxynitride with 20% N", "nominal_atomic_percent": {"Al": 3.97, "Ba": 4.37, "Mg": 6.75, "N": 12.06, "O": 48.23, "Si": 24.62}, "how_its_cells_were_made": "The learned potential PET-MAD-S 1.6 cooled 6 melts of about 100 atoms (starting temperature 3700 to 4300 K) at 80 to 94 K/ps, with its pressure corrected to DFT's, to 45% of their starting temperature, and then to 300 K in a few ps. VASP, in r²SCAN+rVV10 without spin, then relaxed each glass's atoms and volume at 0 K. Springs kept the hot anions from pairing. So fast a quench leaves more disorder than a real glass has, and the composition may really crystallise or unmix.", "cell": "Number 3 of 6. One cell's values scatter about the glass's.", "atoms_in_the_cell": {"Al": 4, "Ba": 4, "Mg": 7, "N": 12, "O": 49, "Si": 25}, "structure": {"method": "A learned potential's quench, last relaxed in r²SCAN+rVV10 by our DFT code.", "cubic_cell_side_angstrom": 10.931, "positions_angstrom": {"Al": [[4.35, 9.56, 3.67], [7.2, 1.57, 0.68], [9.15, 3.1, 2.56], [7.81, 2.46, 5.08]], "Ba": [[1.63, 0.57, 2.47], [9.67, 7.07, 9.25], [7.08, 9.36, 6.3], [1.05, 9.58, 6.45]], "Mg": [[0.4, 5.47, 0.76], [6.32, 6.19, 1.59], [2.69, 4.71, 9.4], [0.21, 3.17, 6.23], [8.92, 2.14, 7.89], [5.71, 4.32, 4.28], [2.91, 6.98, 2.77]], "N": [[10.38, 5.56, 4.4], [7.96, 6.59, 2.85], [3.36, 2.82, 2.42], [8.02, 3.9, 3.82], [3.67, 5.43, 7.53], [7.56, 0.07, 10.65], [8.12, 0.59, 4.63], [5.59, 3.97, 8.88], [5.49, 10.8, 4.27], [4.46, 1.4, 9.36], [4.98, 7.84, 6.67], [3.6, 4.54, 4.82]], "O": [[1.62, 5.54, 2.5], [7.55, 9.01, 9.23], [7.28, 9.29, 3.26], [7.6, 8.32, 0.88], [5.4, 4.62, 2.26], [8.2, 2.89, 9.51], [9.86, 10.11, 9.38], [1.03, 0.62, 9.93], [3.96, 9.79, 2.02], [10.64, 7.32, 6.73], [5.69, 2.58, 0.53], [0.27, 9.88, 0.82], [3.91, 3.94, 10.87], [4.49, 7.77, 3.93], [10.51, 4.15, 2.18], [6.05, 4.79, 6.33], [8.31, 3.0, 1.01], [0.96, 8.82, 9.37], [2.35, 0.95, 7.7], [3.15, 7.84, 8.58], [1.69, 6.24, 10.1], [7.24, 5.18, 10.71], [2.8, 8.58, 0.11], [6.95, 0.89, 2.21], [5.46, 6.65, 9.19], [1.74, 3.13, 9.23], [9.7, 4.8, 6.93], [3.33, 1.71, 4.75], [1.47, 8.41, 2.68], [1.2, 5.0, 6.36], [9.92, 1.54, 2.8], [10.88, 1.9, 7.77], [3.23, 9.47, 5.1], [7.65, 5.62, 8.18], [10.74, 7.3, 0.75], [9.87, 4.82, 10.53], [7.83, 3.21, 6.7], [4.01, 2.88, 7.07], [9.71, 8.79, 2.63], [8.15, 0.34, 7.81], [1.28, 3.39, 4.15], [5.93, 2.4, 4.92], [5.35, 9.26, 10.78], [4.81, 0.55, 6.68], [2.57, 6.99, 5.57], [8.02, 6.0, 5.52], [9.76, 2.27, 5.3], [4.58, 7.21, 1.39], [0.08, 10.9, 4.59]], "Si": [[8.21, 8.2, 2.46], [4.4, 7.0, 7.96], [4.9, 2.83, 9.98], [6.46, 5.36, 9.27], [8.54, 3.97, 10.61], [2.98, 3.19, 4.0], [10.65, 5.86, 6.09], [6.94, 9.4, 10.76], [4.9, 4.18, 7.32], [3.88, 7.99, 5.45], [1.26, 1.73, 8.7], [2.15, 7.77, 9.83], [0.55, 4.71, 3.37], [3.95, 1.38, 7.81], [4.87, 1.18, 5.14], [7.01, 10.92, 3.51], [4.23, 8.69, 0.86], [0.15, 8.47, 1.79], [8.59, 5.53, 4.02], [9.78, 0.94, 4.33], [8.3, 10.55, 9.2], [7.87, 4.85, 6.72], [2.78, 5.41, 6.0], [0.34, 10.13, 10.17], [4.49, 3.54, 1.48]]}}, "density": {"method": "The volume that VASP's r²SCAN+rVV10 gave after the learned potential's quench.", "known_error": "It was 4% from the measured density (root mean square) in 45 oxide glasses and dense films.", "g_per_cm3": 3.16}, "thermal_conductivity": {"method": "Calculated by the harmonic theory of Allen and Feldman, in r²SCAN+rVV10 without spin, by our plane-wave PAW DFT code. That relaxed the cell's atoms again at its volume, to 0.003 eV/Å, and found its force constants by perturbation theory, at 500 eV and Γ. They were interpolated to 4×4×4 wavevectors, with the long-ranged forces of the Born charges. A mode's diffusivity sums its couplings to the others by the heat flux, and we gave that sum's delta function a Gaussian's standard deviation of 1.4 meV, which is four spacings of the lower half of the modes. The modes have Bose–Einstein statistics, and the structure is frozen at every temperature. Anharmonicity, the long free paths of sound waves, any electrons' heat and a film's interfaces are left out.", "known_error": "It usually reads low, and it failed its check on films. For about 55 bulk oxide glasses at room temperature, it gave a median 0.8 of the measured value, and 0.65 to 1.1 for eight in ten. About a quarter of those were measured as diffusivities, which we multiplied by our own heat capacities. For 19 oxide and nitride films the median was 0.8 too, but that range was 0.5 to 1.6, and it predicted the changes between one laboratory's films no better than assuming none. In–Zn and In–Ga–Zn oxides read 0.45 to 0.75, and no oxide of Hf or Zr could be checked. Other temperatures are nearly unchecked, and the cold values can be much lower still, as Si₃N₄'s was at 100 K.", "at_300_k_w_per_m_k": 0.883, "along_x_y_and_z_at_300_k_w_per_m_k": [0.952, 0.759, 0.938], "by_temperature_w_per_m_k": {"100 K": 0.398, "150 K": 0.584, "200 K": 0.716, "250 K": 0.812, "300 K": 0.883, "400 K": 0.978, "500 K": 1.04, "600 K": 1.07}}, "dielectric_response": {"method": "Perturbation theory in r²SCAN+rVV10 by our DFT code, on a shifted 2×2×2 mesh, with the ions' part from the harmonic modes at Γ. One soft mode can dominate that part in a cell.", "known_error": "These weren't themselves checked against measurements. In 356 oxide cells both constants were a median 2% above those of a method in VASP, whose static constant erred by about 25% against measured oxides. That one was 1.6 to 1.8 times too high for five of nine films with much La or Zr, and only 0.4 to 0.6 of the four highest measured constants, those of Nb₂O₅, SrTa₂O₆, LaLuO₃ and a bismuth borate.", "electronic_dielectric_constant": 2.82, "static_dielectric_constant": 8.07, "mean_born_charges_e": {"Al": 2.71, "Ba": 2.69, "Mg": 2.1, "N": -2.09, "O": -1.8, "Si": 3.08}}, "run_times": ["r²SCAN+rVV10 relaxation, perturbation theory with a field and Allen–Feldman sums in our DFT code (101 atoms): 472 s on 16 vCPUs (AMD EPYC)."]}